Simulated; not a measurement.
{"formula": "Ti4GeSi3", "space_group": "P2_1/m", "property": "dilute substitutional solute", "of": {"solute": "Co"}, "method": {"name": "r²SCAN supercell, relaxed in a fixed cell and corrected for its strain", "program": "dft", "known_error": "In pure non-magnetic metals, plain r²SCAN missed 22 measured heats of solution by 0.13 eV on average and up to 0.5, 32 changes of volume by 0.6 Å³ and up to 3.8, with transition metals' the worst, and 18 bindings with a vacancy by 0.07 eV and up to 0.2, and all three heats at saturation were 0.3 to 0.7 eV too high; no compound was checked."}, "notes": ["One atom of Co took the place of one of Ge or Si or Ti in a supercell of 96 atoms that repeats every 10.0 Å, and the atoms were relaxed in the fixed cell. Each of eight unlike sites was calculated.", "No site between the atoms was calculated. Each relaxation kept its starting symmetry, so a lower form with less would have been missed. Zero-point motion and the entropy of vibrations are left out.", "An element's sites are numbered in the order in which the structure lists them."], "structure": {"cell": {"a": 5.018, "b": 3.649, "c": 13.133, "beta": 90.07}, "sites": [["Ti", "2e", 0.1252, 0.25, 0.0842], ["Ti", "2e", 0.1288, 0.25, 0.5871], ["Ti", "2e", 0.3662, 0.25, 0.8399], ["Ti", "2e", 0.3715, 0.25, 0.3413], ["Ge", "2e", 0.847, 0.25, 0.7737], ["Si", "2e", 0.6423, 0.25, 0.0223], ["Si", "2e", 0.6446, 0.25, 0.5214], ["Si", "2e", 0.8465, 0.25, 0.2735]], "relaxed_in": "r²SCAN", "starting_structure": "an ordered model of a disordered alloy, made by putting other elements into a structure from the Materials Project or the Crystallography Open Database and relaxing it with the learned potential PET-OMat"}, "values": {"replaces": "Ge", "heat_of_solution_from_its_element_eV": 0.97, "chemical_potential_of_the_replaced_atom_for_that_heat_from_its_element_eV": 0.0, "heat_of_solution_at_saturation_eV": 1.83, "change_of_volume_Å3_per_solute_atom": -2.4, "solute_moment_μB": 1.1}, "ground_state": {"method": "r²SCAN", "program": "dft", "energy_above_hull_meV_per_atom": 14, "magnetic_order": "none"}, "notes_on_the_results": {"notes": ["Its heat of solution on Ge is 0.97 eV, counted from ferromagnetic fcc Co (space group Fm-3m, lower in r²SCAN than its usual form). That is for the growth of the host that favours the solute most, with a chemical potential, counted from the element at 0 K, of 0.00 eV for Ge, in equilibrium with solid Ti₅Ge₄ from the Materials Project and solid TiSi from the Materials Project. It would be 0.98 eV on Si3, 1.02 eV on Si1, 1.02 eV on Si2, 1.24 eV on Ti4, 1.31 eV on Ti1, 1.35 eV on Ti3 and 1.37 eV on Ti2, in the growth that favours each. At saturation the heat on Ge is 1.83 eV, with chemical potentials, counted from the elements at 0 K, of −0.85 eV for Co and 0.00 eV for Ge, in equilibrium with solid Ti₅Ge₄ from the Materials Project, solid TiSi from the Materials Project and solid Ti₄Co₄Si₇ from the Materials Project. The higher that is, the less dissolves. r²SCAN puts the magnetic metal Co too low in energy beside many of its compounds, so a heat that is counted from it may be some tenths of an eV too high, above all where the solute loses its moment.", "Relaxing moves the nearest atoms: 2 Si by 0.09 Å inwards on average; 7 Ti by between 0.15 Å inwards and 0.02 Å outwards. By the cell's stress and the host's bulk modulus, each atom of Co would shrink the crystal by 2.4 Å³, or 16% of a mean atom's volume. The Co has a moment of 1.06 μB. A real solute's may fluctuate or be screened, which this calculation can't show, and its size and heat depend on it. The cell has a net moment of 1.20 μB, along the solute's."]}, "run_times": {"this_property": ["Choice of a supercell: 2 s on 16 vCPUs (AMD EPYC).", "r²SCAN single point, 11 runs: from 19 s (16 atoms, 576 k-points) to 3.3 min (96 atoms, 12 k-points, spin-polarised) on 16 vCPUs (AMD EPYC), summing to 21 min.", "r²SCAN single point, 8 runs (96 atoms, 96 k-points, spin-polarised): 6.2 to 7.9 min each on 32 vCPUs (AMD EPYC), summing to 57 min.", "r²SCAN relaxation in a fixed cell, 24 runs (96 atoms, 12 k-points): from 68 s (4 steps) to 5.2 min (spin-polarised, 6 steps) on 16 vCPUs (AMD EPYC), summing to 61 min.", "Together these used 52 vCPU-hours.", "Its runs, timed or not, include those on the perfect crystal, but not any shared ones behind its elements' energies and its competing phases."]}}